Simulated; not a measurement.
{"formula": "LaRhPtAl2", "space_group": "P4/nmm", "property": "Bader charges", "method": {"name": "r²SCAN, with Bader's analysis of the density", "program": "our DFT code", "known_error": "In our tests on over 100 crystals, our DFT code's and VASP's mean charges of an element differed by 0.01 e in the median, and by about 0.3 e at most, in perchlorates, where our DFT code's match a calculation with all the electrons."}, "notes": ["A Bader charge is not an oxidation state: in a salt it's usually smaller, and in an alloy it also counts how the atoms share the space.", "Our own script averages the atoms' charges, and gives any maximum of the density on a bond between two like atoms of a non-metal or metalloid to those atoms.", "Electrons between the atoms, as in an electride, count as an atom's unless the density has a maximum there.", "The values leave out spin–orbit coupling."], "structure": {"origin_choice": 2, "cell": {"a": 4.358, "c": 10.07}, "sites": [["La", "2c", 0.25, 0.25, 0.2398], ["Rh", "2a", 0.75, 0.25, 0], ["Pt", "2c", 0.25, 0.25, 0.633], ["Al", "2b", 0.75, 0.25, 0.5], ["Al", "2c", 0.25, 0.25, 0.8841]], "relaxed_in": "r²SCAN", "starting_structure": "a calculated one from the Open Quantum Materials Database"}, "values": {"mean_charges_e": {"La": 1.61, "Rh": -1.92, "Pt": -3.19, "Al": 1.75}, "mean_basin_volumes_Å3": {"La": 21.0, "Rh": 24.8, "Pt": 34.5, "Al": 7.6}}, "ground_state": {"method": "r²SCAN", "program": "our DFT code", "energy_above_hull_meV_per_atom": 21, "magnetic_order": "none"}, "run_times": {"this_property": ["Our DFT code, r²SCAN single point with Bader charges (10 atoms, 486 k-points): 40 s on 4 vCPUs (AMD EPYC)."]}}